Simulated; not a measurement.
{"formula": "Zn2Ga5Sn", "space_group": "Immm", "property": "optical response and colour of a metal", "method": {"name": "r²SCAN", "program": "dft", "known_error": "In our tests on 21 metals, its reflectance near 633 nm missed the measured one by 4 percentage points in the median, but by 19 to 28 in copper, TiN and AuAl₂, and in an earlier test by 38 in VN."}, "notes": ["The spectrum is that of independent particles, without local fields or spin–orbit coupling. The free electrons' damping isn't calculated, but taken as 0.1 eV. The transitions between bands are smeared by 0.1 eV, and their lifetimes, which would smooth peaks and dips, are left out.", "A reflectance is a flat surface's at normal incidence, and the colour is that of its mirror reflection in daylight. They and ε are means over polarisations. The film is free-standing and has that mean ε, and the sunlight is AM1.5G. The sphere is far smaller than the wavelength, and a value for a range is a mean over photon energy.", "The lowest plasmon is taken as the first energy at which ε₁ rises through zero with an ε₂ under 2, or under 5 if that zero is sharp. The strongest peak of energy loss can lie far higher. Over 8 eV ε₁ often grazes zero, so the plasmon can be many eV wide, and another zero could have counted. Its energy hasn't been tested against measurement.", "The remaining notes are on the crystal's structure and ground state.", "r²SCAN puts grey tin, the reference for Sn, about 0.1 eV per atom too far below white tin, the metal (against the real difference in Mehl et al., arXiv:2010.07168). So a metal's formation energy can be about 0.1 eV too high for each Sn atom, as our fit to measured intermetallics also finds, with a wide scatter. That changes its energy above the hull only where elemental Sn is a competing phase."], "caution": "The crystal's structure or ground state is in some doubt; see the notes after the results.", "values": {"unscreened_plasma_energy_of_free_electrons_eV": 7.95, "least_unscreened_plasma_energy_over_polarisations_eV": 7.52, "polarisation_of_plasmon_and_onset": "along a", "lowest_plasmon_eV": 13.52, "interband_onset_eV": null, "reflectance_percent": {"450 nm": 88, "550 nm": 87, "633 nm": 86, "650 nm": 86}, "permittivity_at_633_nm": {"ε1": -48, "ε2": 31}, "interband_ε2": {"0.5 eV": 215, "0.75 eV": 143, "1 eV": 101, "1.25 eV": 73, "1.5 eV": 56, "2 eV": 28, "3 eV": 7.9, "5 eV": 1.8}, "plasmonic_quality_−ε1/ε2_at_633_nm": 1.5, "colour_CIELAB": {"L*": 95, "a*": 0, "b*": -1, "C*": 1}, "sunlight_absorbed_by_an_opaque_piece_percent": 13, "daylight_through_a_10_nm_film_percent": 8, "width_of_hyperbolic_range_eV": 0.0, "absorption_of_a_small_sphere_in_water_um2_per_um3": {"400 to 700 nm": 3.6, "700 to 1350 nm": 1.1}, "mean_interband_ε2_from_800_to_2500_nm": 108}, "structure": {"cell": {"a": 3.92, "b": 7.914, "c": 9.548}, "sites": [["Zn", "4i", 0, 0, 0.2688], ["Ga", "2a", 0, 0, 0], ["Ga", "8l", 0, 0.3025, 0.3592], ["Sn", "2d", 0.5, 0, 0.5]], "relaxed_in": "r²SCAN", "starting_structure": "a calculated one from the Alexandria database"}, "ground_state": {"method": "r²SCAN", "program": "dft", "energy_above_hull_meV_per_atom": 126, "magnetic_order": "none"}, "notes_on_the_results": {"notes": ["The free electrons' plasma energy is 7.95 eV (8.4 along a, 7.5 along b and 7.9 along c). The plasmon is given for light polarised along a, where the crystal conducts best. With the transitions between bands, the lowest plasmon lies at 13.52 eV, where that polarisation's ε₁ rises through zero and ε₂, with the free electrons' part, is 0.25.", "For light polarised along a, the ε₂ of the transitions between bands is already over 1 at 0.3 eV, the lowest energy that is looked at, so no onset is given. A clear window, in which it stays under 1 just above the plasmon, is looked for only where the plasmon lies under 5 eV.", "At 633 nm, depending on the polarisation, it reflects 86% along a, 85% along b and 88% along c, a contrast of 4 points by the unrounded values.", "The absorption of a small sphere of it in water has no strong, clear peak between 0.5 and 5 eV, but rises to 44 μm² per μm³ by 5 eV. The sphere's plasmon needs ε₁ near −3.5 and a small ε₂.", "The remaining notes are on the crystal's structure and ground state.", "The crystal's relaxation moved far from the starting structure."]}, "run_times": {"this_property": ["r²SCAN single point with independent-particle optics (8 atoms, 432 k-points, 216-point k-mesh for the optics, 98 bands, k·p interpolation between the k-points): 2.6 min on 4 vCPUs (Intel Xeon)."]}}